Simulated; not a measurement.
{"formula": "LaScPt2Ga", "space_group": "I-4m2", "property": "Bader charges", "method": {"name": "r²SCAN, with Bader's analysis of the density", "program": "our DFT code", "known_error": "In our tests on over 100 crystals, our DFT code's and VASP's mean charges of an element differed by 0.01 e in the median, and by about 0.3 e at most, in perchlorates, where our DFT code's match a calculation with all the electrons."}, "notes": ["A Bader charge is not an oxidation state: in a salt it's usually smaller, and in an alloy it also counts how the atoms share the space.", "Our own script averages the atoms' charges, and gives any maximum of the density on a bond between two like atoms of a non-metal or metalloid to those atoms.", "Electrons between the atoms, as in an electride, count as an atom's unless the density has a maximum there.", "The values leave out spin–orbit coupling."], "structure": {"cell": {"a": 4.156, "c": 12.167}, "sites": [["La", "2a", 0, 0, 0], ["Sc", "2c", 0, 0.5, 0.25], ["Pt", "4e", 0, 0, 0.3882], ["Ga", "2d", 0, 0.5, 0.75]], "relaxed_in": "r²SCAN", "starting_structure": "a calculated one from the Alexandria database"}, "values": {"mean_charges_e": {"La": 1.63, "Sc": 1.57, "Pt": -1.63, "Ga": 0.07}, "mean_basin_volumes_Å3": {"La": 21.8, "Sc": 11.0, "Pt": 27.4, "Ga": 17.6}}, "ground_state": {"method": "r²SCAN", "program": "our DFT code", "energy_above_hull_meV_per_atom": 55, "magnetic_order": "none"}, "run_times": {"this_property": ["Our DFT code, r²SCAN single point with Bader charges (5 atoms, 800 k-points): 21 s on 4 vCPUs (AMD EPYC)."]}}